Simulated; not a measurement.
{"formula": "CsPuAu2Sb2", "space_group": "P-3m1", "property": "orbital make-up of the electronic states", "method": {"name": "r²SCAN+rVV10, with Löwdin's projections of the states", "program": "our DFT code", "known_error": "In our tests on 61 crystals, our DFT code and VASP agreed within 0.05 eV on a centre and 1 point on a share nine times in ten, but another choice of orbitals often changes a share by 10 to 60% of itself, and typically moves a centre by 0.1 eV, or by 0.3 for an early metal's d and 0.7 for a metal's p."}, "notes": ["Our DFT code projects the states on free atoms' orbitals, made orthogonal by Löwdin's method, and our own script averages over energy, so counts and shares are approximate.", "A shell's centre is the mean energy of the middle 80% of its filled states, over all its element's atoms, and its marks are the means around their 10% and 90% points. Its count includes its share of the bonds, so a formally empty shell has one too.", "Energies are from the Fermi level, and states are counted down to −12 eV, or −17 for Cs 5p, Pu 6d, Sb 5s and Sb 5p. A shell may have gaps between its marks, so its centre is a mean and needn't be a level. Weight in a distant band can pull a mark far out, and the centre too.", "In reality the 5f states of Pu are much changed by spin–orbit coupling and by correlation, which are left out, so their figures are only a rough guide.", "Densities of states are of both spins, and are converged to about 5%, except beside narrow peaks and in dips. Those at the Fermi level are averaged over about 0.1 eV, so beside a steep edge they take in its tail.", "The empty d shell of Cs isn't projected on, though those of Ca, Sr and Ba are. So the other atoms' figures take in part of that weight, and can read up to about a fifth higher than they would beside one of those three.", "The rest of the states lies in shells that aren't named, such as most elements' outer s, or in no orbital, as between the atoms. Most metals' empty p shells aren't projected on, so their neighbours' counts and shares take in part of that weight.", "The d shell of Pu is wide enough to take in part of the neighbours' states, so its weight in the filled states and at the Fermi level can be too high.", "These states are calculated without spin–orbit coupling, which would split Au 5d, Cs 5p and Sb 5p.", "The remaining notes are on the crystal's structure and ground state.", "A partly filled 5f shell has several states in r²SCAN, and a calculation can end in one that is up to 0.1 eV per atom above the lowest, with another gap and another ranking of the magnetic orders. In our tests, r²SCAN's volumes for metals with moments on plutonium ran from 6% too small to 10% too large.", "The ground state's moments on plutonium are the spins alone, without the orbital moments that spin–orbit coupling brings. The real moments on plutonium, and their order, may be quite different, and in many such metals they vanish.", "DFT can miss strong correlation in the 5f bands of plutonium, so the real states at the Fermi level may be quite different.", "r²SCAN+rVV10 can give a metal moments that are too large, or that the real one lacks, and can choose the wrong order."], "caution": "The crystal's structure or ground state is in some doubt; see the notes after the results.", "structure": {"cell": {"a": 4.651, "c": 9.79}, "sites": [["Cs", "1a", 0, 0, 0], ["Pu", "1b", 0, 0, 0.5], ["Au", "2d", "1/3", "2/3", 0.3237], ["Sb", "2d", "1/3", "2/3", 0.714]], "relaxed_in": "r²SCAN+rVV10", "starting_structure": "a calculated one from the Alexandria database"}, "values": {"filled_shells": {"Cs 5p": {"electrons_per_atom": 6.0, "centre_eV": -9.48, "lower_mark_eV": -10.1, "upper_mark_eV": -9.3}, "Pu 6d": {"electrons_per_atom": 2.3, "centre_eV": null, "lower_mark_eV": null, "upper_mark_eV": -0.8}, "Pu 5f": {"electrons_per_atom": 5.4, "centre_eV": -1.22, "lower_mark_eV": -2.0, "upper_mark_eV": -0.5}, "Au 5d": {"electrons_per_atom": 9.6, "centre_eV": -4.91, "lower_mark_eV": -5.8, "upper_mark_eV": -3.7}, "Sb 5s": {"electrons_per_atom": 1.6, "centre_eV": -9.37, "lower_mark_eV": -10.5, "upper_mark_eV": -3.8}, "Sb 5p": {"electrons_per_atom": 3.8, "centre_eV": -2.57, "lower_mark_eV": -5.9, "upper_mark_eV": -0.7}}, "states_at_the_fermi_level_per_eV_per_atom": 0.073, "mean_states_per_eV_per_atom_in_ranges_from_the_fermi_level": {"−1.5 to 0 eV": 0.9, "−0.3 to 0 eV": 0.11, "0 to 0.3 eV": 0.91, "0 to 1.5 eV": 0.45}, "shares_at_the_fermi_level_percent": {"Pu 5f": 67, "Pu 6d": 13, "Sb 5p": 12, "Au 5d": 3, "the rest": 5}, "states_at_the_fermi_level_per_eV_per_atom_of_its_element": {"Pu 6d": 0.055, "Pu 5f": 0.29, "Au 5d": 0.008, "Sb 5s": 0.001, "Sb 5p": 0.026}}, "ground_state": {"method": "r²SCAN+rVV10", "program": "our DFT code", "energy_above_hull_meV_per_atom": 0, "magnetic_order": "antiferromagnetic"}, "notes_on_the_results": {"notes": ["Part of Pu 6d lies far down, among the s bands, which pull its lower mark down to −9.2 eV, and can pull its centre too, which comes out at −3.66 eV, so neither is given as a value.", "Within 1.5 eV of the Fermi level the density of states, per eV and atom and averaged over about 0.1 eV, is highest (1.80) at −0.85 eV. It stays above half of that from −1.03 to −0.68 eV. Within 1.5 eV of the Fermi level it is lowest (0.054) at −0.05 eV.", "The remaining notes are on the crystal's structure and ground state.", "The ground state's bands, in r²SCAN+rVV10, touch or overlap only slightly, and that functional can close a real gap."]}, "run_times": {"this_property": ["Our DFT code, r²SCAN+rVV10 single point with density of states (12 atoms, 240 k-points, 1,232-point k-mesh for the density of states, spin-polarised): 9.7 min on 16 vCPUs (Intel Xeon)."]}}